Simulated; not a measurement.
{"material": "amorphous Si₃₆As₂₄Te₄₀", "nominal_atomic_percent": {"As": 24.0, "Si": 36.0, "Te": 40.0}, "how_its_cells_were_made": "A learned potential (a NEP) cooled 6 melts of about 100 atoms (starting temperature 1200 K) at 0.7 K/ps, under 0.3 GPa, and another, PET-MAD, annealed them. VASP, in r²SCAN+rVV10 without spin, then relaxed each glass's atoms and volume at 0 K. The melts were cooled under a load, which was chosen to bring six trial glasses near their measured densities. So fast a quench leaves more disorder than a real glass has, and the composition may really crystallise or unmix.", "cell": "Number 2 of 6. One cell's values scatter about the glass's.", "atoms_in_the_cell": {"As": 24, "Si": 36, "Te": 40}, "structure": {"method": "A learned potential's quench, last relaxed in r²SCAN+rVV10 by our DFT code.", "cubic_cell_side_angstrom": 14.562, "positions_angstrom": {"As": [[3.72, 1.17, 5.86], [11.01, 11.11, 12.0], [7.37, 1.36, 5.94], [3.36, 10.93, 3.15], [4.48, 12.83, 0.22], [6.02, 13.42, 8.25], [5.02, 2.94, 8.8], [2.2, 9.38, 14.39], [8.93, 10.39, 8.03], [7.31, 4.59, 3.27], [6.16, 13.65, 3.38], [10.34, 3.85, 6.13], [9.15, 1.36, 11.12], [10.06, 7.36, 6.44], [11.63, 3.3, 0.4], [9.61, 8.1, 8.77], [9.97, 13.53, 7.87], [1.8, 9.3, 4.01], [2.17, 0.24, 7.55], [11.23, 14.23, 5.82], [12.03, 2.01, 6.24], [5.86, 10.61, 5.48], [0.78, 3.1, 0.71], [5.37, 9.7, 2.51]], "Si": [[9.42, 3.54, 3.92], [10.4, 9.81, 6.25], [7.86, 13.72, 6.76], [1.85, 3.75, 13.23], [1.02, 4.95, 2.23], [1.69, 5.6, 10.24], [8.7, 2.61, 7.42], [14.09, 1.9, 4.84], [1.74, 13.32, 4.18], [4.07, 13.64, 4.75], [11.92, 8.27, 9.41], [5.17, 11.25, 13.2], [10.01, 1.57, 0.83], [4.65, 12.32, 6.61], [7.05, 9.34, 7.05], [2.65, 11.45, 0.93], [5.52, 1.05, 7.37], [1.0, 14.46, 2.27], [7.75, 7.31, 6.08], [12.08, 1.79, 8.65], [6.35, 5.65, 7.02], [10.2, 8.9, 12.55], [9.79, 4.06, 13.6], [9.87, 1.14, 8.84], [7.49, 11.13, 12.93], [4.58, 6.75, 8.16], [9.83, 3.65, 11.24], [13.32, 13.49, 6.68], [1.64, 8.18, 1.89], [0.97, 7.23, 8.72], [7.44, 12.28, 4.93], [0.69, 12.69, 0.77], [7.16, 4.02, 8.51], [6.01, 11.9, 1.78], [0.41, 11.28, 4.07], [0.61, 0.04, 5.8]], "Te": [[5.32, 9.04, 8.85], [2.39, 13.84, 11.82], [12.89, 10.49, 10.16], [11.55, 1.02, 12.25], [4.16, 6.03, 10.54], [1.27, 9.35, 9.86], [2.72, 1.62, 1.6], [8.79, 12.44, 11.25], [9.53, 11.11, 4.12], [0.77, 4.08, 4.66], [13.5, 14.29, 9.14], [7.72, 8.78, 12.02], [10.33, 8.1, 0.43], [4.39, 3.46, 13.11], [11.32, 4.64, 2.65], [3.23, 6.2, 2.24], [14.03, 6.89, 1.66], [10.86, 13.99, 14.37], [4.79, 8.91, 14.41], [7.93, 5.18, 10.6], [13.52, 11.26, 1.94], [13.24, 0.79, 2.75], [1.25, 3.27, 9.33], [0.86, 5.97, 12.59], [12.05, 3.97, 9.96], [8.56, 6.05, 14.54], [0.67, 2.05, 11.75], [3.88, 11.56, 11.12], [5.04, 1.66, 11.12], [9.38, 1.11, 3.2], [7.84, 7.13, 3.55], [13.41, 11.02, 6.1], [13.25, 6.96, 7.69], [2.5, 6.59, 6.77], [0.01, 12.84, 12.92], [2.42, 12.09, 7.71], [11.73, 7.08, 11.67], [7.94, 2.4, 14.21], [5.42, 4.31, 5.09], [8.29, 11.58, 0.74]]}}, "density": {"method": "The volume that VASP's r²SCAN+rVV10 gave after the learned potential's quench.", "known_error": "It was about 4% under the measured density in 32 chalcogenide glasses and films.", "g_per_cm3": 4.26}, "thermal_conductivity": {"method": "Calculated by the harmonic theory of Allen and Feldman, in r²SCAN+rVV10 without spin, by our plane-wave PAW DFT code. That relaxed the cell's atoms again at its volume, to 0.003 eV/Å, and found its force constants by perturbation theory, at 300 eV and Γ. They were interpolated to 4×4×4 wavevectors, with the long-ranged forces of the Born charges. A mode's diffusivity sums its couplings to the others by the heat flux, and we gave that sum's delta function a Gaussian's standard deviation of 0.48 meV, which is four spacings of the lower half of the modes. The modes have Bose–Einstein statistics, and the structure is frozen at every temperature. Anharmonicity, the long free paths of sound waves, any electrons' heat and a film's interfaces are left out.", "known_error": "It usually reads low, and it failed its check on changes. For about 35 chalcogenide glasses and films at room temperature, it gave a median of about 0.75 of the measured value, and 0.6 to 1.15 for eight in ten. Most bulk selenides read about 0.7, as did Ge₂Sb₂Te₅, the best-measured film, while one laboratory's films and two Te-rich glasses mostly read high. It followed the changes among bulk Ge–Ga–Se glasses, but among like tellurides it did worse than assuming none. Other temperatures are unchecked, and many such glasses soften or crystallise below 600 K.", "at_300_k_w_per_m_k": 0.137, "along_x_y_and_z_at_300_k_w_per_m_k": [0.145, 0.136, 0.131], "by_temperature_w_per_m_k": {"100 K": 0.121, "150 K": 0.129, "200 K": 0.134, "250 K": 0.136, "300 K": 0.137, "400 K": 0.139, "500 K": 0.14, "600 K": 0.14}}, "dielectric_response": {"method": "Perturbation theory in r²SCAN+rVV10 by our DFT code, on one shifted k-point, with the ions' part from the harmonic modes at Γ. One soft mode can dominate that part in a cell.", "known_error": "These weren't checked against measurements, and defect levels in a quenched cell's gap can inflate them. In 99 chalcogenide cells the electronic constant was a median 6% above that of a method in VASP, and the static one 9%. In this cell, the program warned that the k-points may be too few for this response.", "electronic_dielectric_constant": 12.5, "static_dielectric_constant": 18.4, "mean_born_charges_e": {"As": -0.39, "Si": 1.24, "Te": -0.89}}, "run_times": ["r²SCAN+rVV10 relaxation, perturbation theory with a field and Allen–Feldman sums in our DFT code (100 atoms): 822 s on 16 vCPUs (AMD EPYC)."]}